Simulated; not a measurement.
{"formula": "VPd12Cu3", "space_group": "P4/mmm", "property": "relaxed structure and formation energy", "method": {"name": "r²SCAN", "program": "dft", "known_error": "On magnetic metals in our tests, it missed measured formation enthalpies by 0.08 eV per atom and volumes by 2% on average. Its competing phases and elements may have used any of our builds. Put on one zero, their energies agreed within 0.13 meV per atom in nine of ten, but about one magnetic run in fifty ended in another state."}, "notes": ["A learned potential took the relaxation's first steps, and DFT finished it. No distortion of lower symmetry was looked for, except any that an order of spins or orbitals brings, so the crystal may be unstable against one.", "The hull is built from a list of measured and predicted phases of these elements, in the same method. Most of those were relaxed by a learned potential and then loosely by DFT, which in a few left the potential's cell as it was.", "In our tests the cohesive energies of 22 transition metals missed by 0.4 eV per atom on average, and a compound carries its elements' errors in proportion.", "The states at the Fermi level are averaged over about 0.1 eV.", "A label such as Pd1 counts that element's sites, in the structure's order.", "The formation energy is relative to bcc V, fcc Pd (ferromagnetic in r²SCAN, unlike the real metal; the moments lower that metal by about 10 meV per Pd atom) and fcc Cu.", "Our list of phases has no other structure of this formula, so none was compared.", "r²SCAN can give a metal moments that are too large, or that the real one lacks, and can choose the wrong order."], "structure": {"cell": {"a": 3.846, "c": 15.394}, "sites": [["V", "1a", 0, 0, 0], ["Pd", "1c", 0.5, 0.5, 0], ["Pd", "1d", 0.5, 0.5, 0.5], ["Pd", "2h", 0.5, 0.5, 0.2506], ["Pd", "4i", 0, 0.5, 0.1246], ["Pd", "4i", 0, 0.5, 0.376], ["Cu", "1b", 0, 0, 0.5], ["Cu", "2g", 0, 0, 0.2522]], "relaxed_in": "r²SCAN", "before_relaxation": {"source": "a calculated one from the Alexandria database", "space_group": "P4/mmm", "cell": {"a": 3.892, "c": 15.521}, "sites": [["V", "1a", 0, 0, 0], ["Pd", "1c", 0.5, 0.5, 0], ["Pd", "1d", 0.5, 0.5, 0.5], ["Pd", "2h", 0.5, 0.5, 0.2493], ["Pd", "4i", 0, 0.5, 0.1222], ["Pd", "4i", 0, 0.5, 0.3752], ["Cu", "1b", 0, 0, 0.5], ["Cu", "2g", 0, 0, 0.2511]]}}, "values": {"formation_energy_eV_per_atom": -0.123, "energy_above_hull_meV_per_atom": 21, "cohesive_energy_eV_per_atom": 4.22, "band_gap_eV": 0.0, "states_at_fermi_level_per_eV_per_atom": 0.98, "unenhanced_sommerfeld_coefficient_mJ_per_K2_per_mol_of_atoms": 2.31, "density_g_per_cm3": 11.08, "volume_Å3_per_atom": 14.23, "magnetic_order": "antiferromagnetic", "kind_of_order_is_decided_in_this_method": true, "net_moment_μB_per_formula_unit": 0.0, "dimensions_of_bonding": 3, "is_polar": false, "nearest_neighbours_Å": {"Pd–Cu": 2.71, "Pd–Pd": 2.71, "V–Pd": 2.72}, "neighbours": {"V": "12 Pd at 2.72 Å [cuboctahedron]", "Pd1": "8 Pd at 2.72 Å and 4 V at 2.72 Å [cuboctahedron]", "Pd2, Pd3 and Pd5": "8 Pd at 2.71 to 2.73 Å and 4 Cu at 2.71 to 2.72 Å [cuboctahedron]", "Pd4": "2 V at 2.72 Å, 8 Pd (6 at 2.72 and 2 at 2.73 Å) and 2 Cu at 2.75 Å [cuboctahedron]", "Cu1 and Cu2": "12 Pd at 2.71 to 2.75 Å [cuboctahedron]"}, "shortest_distances_of_other_pairs_Å": {"Cu–Cu": 3.81, "V–V": 3.85, "V–Cu": 3.88}, "lowest_mixture_of_other_formulas": [{"formula": "VPd8", "space_group": "I4/mmm", "share_of_atoms": 0.5, "formation_energy_eV_per_atom": -0.173, "structure_is_by_analogy": true}, {"formula": "PdCu", "space_group": "Pm-3m", "share_of_atoms": 0.375, "formation_energy_eV_per_atom": -0.124, "structure_is_from": "the Materials Project"}, {"formula": "VPd17", "space_group": "C2/m", "share_of_atoms": 0.125, "formation_energy_eV_per_atom": -0.088, "structure_is_from": "our own calculations"}], "energy_above_that_mixture_meV_per_atom": 21}, "run_times": {"relaxation_and_ground_state": ["The learned potential PET-OMat, first guess at the structure, which DFT may not use (16 atoms): 11 s on 4 vCPUs (AMD EPYC).", "r²SCAN single point, 4 runs (16 atoms): from 17 s (196 k-points, light settings) to 38 s (200 k-points, spin-polarised, light settings) on 4 vCPUs (Intel Xeon), summing to 1.9 min.", "r²SCAN single point, 8 runs (spin-polarised): from 14 s (16 atoms, 256 k-points, light settings) to 74 s (32 atoms, 384 k-points) on 16 vCPUs (AMD EPYC), summing to 5.0 min.", "r²SCAN relaxation (16 atoms, 196 k-points, spin-polarised, 5 steps): 31 s on 16 vCPUs (AMD EPYC).", "r²SCAN single point with band energies (32 atoms, 384 k-points, bands at 69 k-points, spin-polarised): 1.7 min on 16 vCPUs (AMD EPYC).", "Together these used 2.1 vCPU-hours."]}}